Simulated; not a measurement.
{"formula": "LiAgPuCl6", "space_group": "P-31c", "property": "refractive index and optical absorption", "method": {"name": "r²SCAN+rVV10 by independent particles, moved to HSE06's gap, without excitons, local fields, phonons or spin–orbit coupling", "program": "dft", "known_error": "We have no test on magnets, and in our tests on 54 other crystals with direct gaps over 1.2 eV, it missed the refractive index measured below the gap by 3% on average."}, "notes": ["Spin–orbit coupling, which is left out, splits a partly filled f shell, and may change the gap and this spectrum markedly.", "The onsets share the error of HSE06's gap. We have no test on such magnets, and in our tests on four magnetic dioxides of actinides HSE06 missed the measured gap by 0.3 eV on average.", "Coordinates of k are in the reciprocal axes of the conventional cell.", "The remaining notes are on the crystal's structure and ground state.", "A partly filled 5f shell has several states in r²SCAN, and a calculation can end in one that is up to 0.1 eV per atom above the lowest, with another gap and another ranking of the magnetic orders.", "r²SCAN puts the filled 5f levels of plutonium too high and the empty ones too low, so the real gap may be much wider than r²SCAN's, as it was by 1.5 to 2 eV in our tests of three dioxides.", "r²SCAN+rVV10 can choose the wrong magnetic order, or give one to a crystal that really has none."], "caution": "Some of these results are doubtful; see the notes after them.", "structure": {"cell": {"a": 6.519, "c": 11.841}, "sites": [["Li", "2c", "1/3", "2/3", 0.25], ["Ag", "2b", 0, 0, 0], ["Pu", "2d", "2/3", "1/3", 0.25], ["Cl", "12i", 0.0069, 0.3492, 0.1279]], "relaxed_in": "r²SCAN+rVV10", "starting_structure": "a calculated one from the Alexandria database"}, "values": {"refractive_index_at_long_wavelengths": 2.02, "electronic_permittivity": 4.07, "refractive_index_at_589_nm": 2.28, "refractive_index_at_589_nm_by_polarisation": {"across c": 2.26, "along c": 2.31}, "birefringence_at_long_wavelengths": 0.067, "birefringence_at_589_nm": 0.219, "abbe_number": null, "onset_of_direct_absorption_at_1_per_μm_eV": 1.99, "onset_above_band_gap_eV": 0.04, "onset_of_direct_absorption_at_10_per_μm_eV": 2.38, "direct_absorption_at_589_nm_per_μm": 6.2, "efficiency_of_an_ideal_solar_cell_0.5_μm_thick_by_direct_absorption_percent": 22.2}, "ground_state": {"method": "r²SCAN+rVV10", "program": "dft", "energy_above_hull_meV_per_atom": 4, "magnetic_order": "ferromagnetic", "kind_of_order_is_decided_in_this_method": false}, "notes_on_the_results": {"notes": ["Every transition is moved up by 1.18 eV, which makes the least direct gap 1.99 eV, as in HSE06. The band gap in HSE06 is 1.96 eV, and without a phonon or the flip of a spin nothing is absorbed between the two.", "The transition across r²SCAN+rVV10's least direct gap, at a point near k = (0.24, 0.23, 0.3), is weak: its Kane energy 2|p|²/m is 0.02 eV, as a mean over polarisations. That is summed over the 2 transitions within about 0.03 eV of the lowest. No transition at that point up to 3.0 eV higher has a mean Kane energy of 1 eV.", "Some polarisation reaches 1 per μm at 1.99 eV, and at 2.18 eV all of them do, a spread of 0.19 eV. By axis, it is first reached at 1.99 eV across c and 2.00 eV along c.", "Up to 9 eV, the mean ε₂, smoothed by 0.1 eV, has peaks of 2.9 at 2.5 eV, 1.4 at 3.8 eV, 1.5 at 4.5 eV and 2.6 at 6.2 eV.", "Light of 589 nm lies above the direct gap, so the index there is the real part of a complex one, which we haven't tested and which can change fast with the wavelength. The mean index doesn't rise from 656 nm to 486, where it is 2.25 and 2.08, so it has no Abbe number.", "Sunlight (AM1.5G) offers 15.6 mA/cm² above the band gap of 1.96 eV, of which a film 500 nm thick on a mirror, with no reflection at its front, absorbs 14.6. With only the radiative loss of a perfect absorber with that gap, a film's efficiency would be 22.2%. That is as uncertain as the absorption near the edge.", "The shift exceeds the gap that it corrects, so the strength of the absorption near the edge is uncertain. Where that absorption is strong, the index is uncertain too, even at long wavelengths. In a magnet one shift for all transitions is crude, and those within an ion's own shell, which colour many such crystals, are missing. Its magnetic order, with its orbitals, has less symmetry than the given structure, and so adds to any difference between polarisations. Domains, or warmth, would average that part out. With Pu, spin–orbit coupling could lower the edge by anything from almost nothing to about 1.2 eV, and no value from this spectrum is corrected for that. If p, d or f levels of Pu form a band edge, spin–orbit coupling mixes them, which can brighten a weak or forbidden transition, though not one that parity forbids, and can shrink the spread between polarisations. r²SCAN+rVV10 misplaces the f levels of Pu, so the transitions from or to them are unreliable.", "The order of its spins splits polarisations that the given structure makes alike, so the spread of the onsets is unsure, and the birefringence may owe something to that order.", "The remaining notes are on the crystal's structure and ground state.", "The ground state's moments on plutonium are the spins alone, without the orbital moments that spin–orbit coupling brings. The real moments on plutonium, and their order, may be quite different, or they may vanish.", "The magnetic order is undecided, since the lowest states are too close to rank with confidence.", "The gap depends on the order: in r²SCAN+rVV10 and on the same k-points, another state, with opposed spins and no net moment, has a gap that is 0.05 eV wider.", "A distortion to a lower symmetry strains the crystal by up to 1.1% and shifts atoms by up to 0.03 Å, which is averaged out in the structure that is given."]}, "run_times": {"this_property": ["HSE06 single point with band energies, 2 runs (18 atoms, 24 k-points, bands at 7 k-points, spin-polarised): 12 to 15 min each on 32 vCPUs (Intel Xeon).", "PBEsol+U single point, 2 runs (18 atoms, 12 k-points, spin-polarised): 46 to 53 s each on 4 vCPUs (Intel Xeon).", "PBEsol+U search for the lowest filling of the orbitals (18 atoms, 12 k-points, spin-polarised, light settings): 7.9 min on 4 vCPUs (Intel Xeon).", "r²SCAN+rVV10 single point with independent-particle optics, 2 runs (18 atoms, 108 k-points, spin-polarised): 1.9 min (1 k-point for the optics, 51 empty bands) and 14 min (104 empty bands, k·p interpolation between the k-points) on 16 vCPUs (AMD EPYC).", "Together these used 19 vCPU-hours."]}}